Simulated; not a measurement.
{"formula": "La2SiO4(CO3)", "space_group": "P-1", "property": "electric field gradients and quadrupole couplings", "method": {"name": "r²SCAN", "program": "dft", "known_error": "In our tests on 74 crystals, 83 quadrupole couplings of various elements lay typically 10% from the measured ones, and within 25% four times in five, though small ones can be far off."}, "notes": ["The gradients are for atoms at rest. Vzz is the tensor's principal value of largest size. A coupling is the size of eQVzz/h, for the isotope's tabulated quadrupole moment Q (Stone, IAEA, INDC(NDS)-0833, 2021). A site's number counts its element's sites in the structure's order.", "The remaining notes are on the crystal's structure and ground state.", "The gap in r²SCAN is typically 20 to 30% too narrow, by our tests."], "caution": "Some of these results are doubtful; see the notes after them.", "structure": {"cell": {"a": 6.751, "b": 6.759, "c": 7.028, "alpha": 94.42, "beta": 117.38, "gamma": 90.76}, "sites": [["La", "2i", 0.2177, 0.361, 0.2888], ["La", "2i", 0.2496, 0.0956, 0.7886], ["Si", "2i", 0.2471, 0.8502, 0.2711], ["C", "2i", 0.3155, 0.5969, 0.7666], ["O", "2i", 0.0141, 0.723, 0.1013], ["O", "2i", 0.1628, 0.0181, 0.3987], ["O", "2i", 0.1735, 0.7255, 0.7531], ["O", "2i", 0.2407, 0.4244, 0.6617], ["O", "2i", 0.3647, 0.9706, 0.1539], ["O", "2i", 0.4036, 0.6916, 0.4278], ["O", "2i", 0.475, 0.3613, 0.1201]], "relaxed_in": "r²SCAN", "starting_structure": "a guess, made by putting other elements into another crystal's structure, and relaxing or resizing it with learned potentials"}, "values": {"sites": {"La1": {"Vzz_1e21_V_per_m2": 15.0, "asymmetry": 0.8, "Vzz_axis": "at 55° to its shortest bond (to O)", "isotope": "139La", "quadrupole_coupling_size_MHz": 74.8, "highest_NQR_line_MHz": 14.9}, "La2": {"Vzz_1e21_V_per_m2": 4.82, "asymmetry": 0.28, "Vzz_axis": "at 64° to its shortest bond (to O)", "isotope": "139La", "quadrupole_coupling_size_MHz": 24.0, "highest_NQR_line_MHz": 5.1}, "Si": {"Vzz_1e21_V_per_m2": 1.58, "asymmetry": 0.87}, "C": {"Vzz_1e21_V_per_m2": 3.05, "asymmetry": 0.1}, "O1": {"Vzz_1e21_V_per_m2": 3.45, "asymmetry": 0.45, "isotope": "17O", "quadrupole_coupling_size_MHz": 2.14, "highest_NQR_line_MHz": 0.618}, "O2": {"Vzz_1e21_V_per_m2": 3.69, "asymmetry": 0.1, "isotope": "17O", "quadrupole_coupling_size_MHz": 2.28, "highest_NQR_line_MHz": 0.684}, "O3": {"Vzz_1e21_V_per_m2": 11.6, "asymmetry": 0.98, "isotope": "17O", "quadrupole_coupling_size_MHz": 7.18, "highest_NQR_line_MHz": 1.9}, "O4": {"Vzz_1e21_V_per_m2": 12.6, "asymmetry": 0.97, "isotope": "17O", "quadrupole_coupling_size_MHz": 7.8, "highest_NQR_line_MHz": 2.07}, "O5": {"Vzz_1e21_V_per_m2": 4.69, "asymmetry": 0.51, "isotope": "17O", "quadrupole_coupling_size_MHz": 2.9, "highest_NQR_line_MHz": 0.833}, "O6": {"Vzz_1e21_V_per_m2": 4.55, "asymmetry": 0.38, "isotope": "17O", "quadrupole_coupling_size_MHz": 2.82, "highest_NQR_line_MHz": 0.824}, "O7": {"Vzz_1e21_V_per_m2": 12.4, "asymmetry": 0.86, "isotope": "17O", "quadrupole_coupling_size_MHz": 7.64, "highest_NQR_line_MHz": 2.07}}}, "ground_state": {"method": "r²SCAN", "program": "dft", "energy_above_hull_meV_per_atom": 0, "magnetic_order": "none"}, "notes_on_the_results": {"notes": ["Where the asymmetry is near 1, Vzz's sign and axis say little."]}, "run_times": {"this_property": ["r²SCAN single point with electric field gradients (22 atoms, 150 k-points): 15 s on 16 vCPUs (AMD EPYC)."]}}